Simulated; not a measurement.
{"material": "amorphous Sc₀.₆Ti₀.₄O₁.₇ on 4H-SiC", "family": "amorphous insulators on GaN and silicon carbide", "design": {"channel": "4H-SiC", "host": "Sc", "guest": "Ti", "share": 0.4, "nitrogen": 0}, "what": "one periodic stack of amorphous Sc₀.₆Ti₀.₄O₁.₇ and 4H-SiC(0001), with two interfaces", "formula": "Sc22Ti15C120H24O75Si120", "method": "Quenched from the melt with the learned potential PET-MAD, and partly relaxed in r²SCAN with the channel's inner planes held. The barriers use this stack's line-up, HSE06 edges for the channel, and dielectric-dependent PBE0 edges for the vibrating glass. The channel is two mirrored halves, whose backs are capped with hydrogen and face each other across a gap.", "check_against_measurements": {"summary": "Barriers for holes were compared with 18 photoemission values from three groups, mostly of simple oxides on GaN. A change of insulator within one group's values was 0.63 eV off, against 1.03 eV for predicting no change, but among the metal oxides alone it was hardly better than predicting no change. Barriers for electrons failed the same check (1.6 eV off, no better than no change), and oxynitrides, the interface's own dipole and the other properties are unchecked.", "properties": {"barrier for holes": {"bar": "missed, with an error in a change of 0.63 eV, where 0.5 was allowed and predicting no change gives 1.03", "least_change_taken_as_resolved": "0.65 eV"}}, "failed": {"barrier for electrons": "an error in a change of 1.63 eV, against a bar of 0.50 and 1.60 for predicting no change"}}, "known_limit": "Against 12 measured cases on GaN and SiC, ten of this method's conduction edges were within about 0.8 eV, as often high as low. MgO's was about 3 eV too low, and that of an oxide of Al and Ti 1.5 eV too high. So a change in the barrier for electrons between insulators was no better than predicting none.", "caveats": ["By our own rule, a cell is partly crystallised if its cations' strongest Bragg peak is over half a perfect crystal's. Glassy ones have 0.15 to 0.4 of it, and some lie between.", "The hybrid's gaps of these glasses can miss those of real films by about 2 eV either way. Silica's is 9.9 eV against a measured 8.9 (Afanas'ev and Stesmans, 2000), and MgO's barriers on GaN are 2.3 eV for holes and 0.1 for electrons, against a measured 1.2 and 2.8 (Supardan and colleagues, 2019)."], "quench_ps": 13.8, "partly_crystallised": false, "strongest_bragg_peak_of_the_cations": 0.236, "barriers_ev": {"electrons": -0.556, "holes": 2.649}, "r2scan_gap_at_one_k_point_ev": 1.025, "largest_force_left_ev_angstrom": 0.523, "structure_from_learned_potential": {"lattice_angstrom": [[9.228, 5.328, 0.0], [-9.228, 5.328, 0.0], [0.0, 0.0, 45.827]], "sites_fractional": [["Si", 0.0018, 0.501, 0.5988], ["Si", 0.1634, 0.8289, 0.5991], ["Si", 0.004, 0.0026, 0.5971], ["Si", 0.1675, 0.3354, 0.5973], ["Si", 0.3363, 0.6701, 0.5967], ["Si", 0.3331, 0.1668, 0.5981], ["Si", 0.5046, 0.4995, 0.5996], ["Si", 0.6663, 0.8339, 0.5972], ["Si", 0.5013, 0.0035, 0.5971], ["Si", 0.6646, 0.332, 0.6004], ["Si", 0.8334, 0.6635, 0.6004], ["Si", 0.8344, 0.1672, 0.5989], ["C", 0.1673, 0.6663, 0.5839], ["C", 0.3306, 0.9983, 0.5848], ["C", 0.1688, 0.169, 0.5837], ["C", 0.3374, 0.5016, 0.5848], ["C", 0.502, 0.8365, 0.5834], ["C", 0.5001, 0.3323, 0.5846], ["C", 0.6691, 0.6671, 0.5853], ["C", 0.8347, 0.0004, 0.5842], ["C", 0.6689, 0.1693, 0.5847], ["C", 0.8327, 0.4985, 0.5855], ["C", 0.9983, 0.8314, 0.5852], ["C", 0.0, 0.3342, 0.5846], ["Si", 0.1664, 0.6666, 0.5431], ["Si", 0.3324, 0.9995, 0.5434], ["Si", 0.1673, 0.1672, 0.5429], ["Si", 0.3344, 0.5001, 0.5434], ["Si", 0.5004, 0.8341, 0.5427], ["Si", 0.5001, 0.3332, 0.5435], ["Si", 0.6674, 0.6665, 0.5436], ["Si", 0.8335, 0.0001, 0.5431], ["Si", 0.6674, 0.1678, 0.5435], ["Si", 0.8329, 0.4996, 0.5439], ["Si", 0.9991, 0.8323, 0.5436], ["Si", 0.9996, 0.3335, 0.5434], ["C", 0.1667, 0.5, 0.5294], ["C", 0.3333, 0.8333, 0.5294], ["C", 0.1667, 1.0, 0.5294], ["C", 0.3333, 0.3333, 0.5294], ["C", 0.5, 0.6667, 0.5294], ["C", 0.5, 0.1667, 0.5294], ["C", 0.6667, 0.5, 0.5294], ["C", 0.8333, 0.8333, 0.5294], ["C", 0.6667, 1.0, 0.5294], ["C", 0.8333, 0.3333, 0.5294], ["C", 0.0, 0.6667, 0.5294], ["C", 0.0, 0.1667, 0.5294], ["Si", 0.1667, 0.5, 0.4881], ["Si", 0.3333, 0.8333, 0.4881], ["Si", 0.1667, 1.0, 0.4881], ["Si", 0.3333, 0.3333, 0.4881], ["Si", 0.5, 0.6667, 0.4881], ["Si", 0.5, 0.1667, 0.4881], ["Si", 0.6667, 0.5, 0.4881], ["Si", 0.8333, 0.8333, 0.4881], ["Si", 0.6667, 1.0, 0.4881], ["Si", 0.8333, 0.3333, 0.4881], ["Si", 0.0, 0.6667, 0.4881], ["Si", 0.0, 0.1667, 0.4881], ["C", 0.1667, 0.6667, 0.4743], ["C", 0.3333, 0.0, 0.4743], ["C", 0.1667, 0.1667, 0.4743], ["C", 0.3333, 0.5, 0.4743], ["C", 0.5, 0.8333, 0.4743], ["C", 0.5, 0.3333, 0.4743], ["C", 0.6667, 0.6667, 0.4743], ["C", 0.8333, 0.0, 0.4743], ["C", 0.6667, 0.1667, 0.4743], ["C", 0.8333, 0.5, 0.4743], ["C", 0.0, 0.8333, 0.4743], ["C", 0.0, 0.3333, 0.4743], ["Si", 0.1667, 0.6667, 0.4332], ["Si", 0.3333, 0.0, 0.4332], ["Si", 0.1667, 0.1667, 0.4332], ["Si", 0.3333, 0.5, 0.4332], ["Si", 0.5, 0.8333, 0.4332], ["Si", 0.5, 0.3333, 0.4332], ["Si", 0.6667, 0.6667, 0.4332], ["Si", 0.8333, 0.0, 0.4332], ["Si", 0.6667, 0.1667, 0.4332], ["Si", 0.8333, 0.5, 0.4332], ["Si", 0.0, 0.8333, 0.4332], ["Si", 0.0, 0.3333, 0.4332], ["C", 1.0, 0.5, 0.4196], ["C", 0.1667, 0.8333, 0.4196], ["C", 0.0, 0.0, 0.4196], ["C", 0.1667, 0.3333, 0.4196], ["C", 0.3333, 0.6667, 0.4196], ["C", 0.3333, 0.1667, 0.4196], ["C", 0.5, 0.5, 0.4196], ["C", 0.6667, 0.8333, 0.4196], ["C", 0.5, 1.0, 0.4196], ["C", 0.6667, 0.3333, 0.4196], ["C", 0.8333, 0.6667, 0.4196], ["C", 0.8333, 0.1667, 0.4196], ["Si", 1.0, 0.5, 0.3782], ["Si", 0.1667, 0.8333, 0.3782], ["Si", 0.0, 0.0, 0.3782], ["Si", 0.1667, 0.3333, 0.3782], ["Si", 0.3333, 0.6667, 0.3782], ["Si", 0.3333, 0.1667, 0.3782], ["Si", 0.5, 0.5, 0.3782], ["Si", 0.6667, 0.8333, 0.3782], ["Si", 0.5, 1.0, 0.3782], ["Si", 0.6667, 0.3333, 0.3782], ["Si", 0.8333, 0.6667, 0.3782], ["Si", 0.8333, 0.1667, 0.3782], ["C", 0.1667, 0.6667, 0.3645], ["C", 0.3333, 0.0, 0.3645], ["C", 0.1667, 0.1667, 0.3645], ["C", 0.3333, 0.5, 0.3645], ["C", 0.5, 0.8333, 0.3645], ["C", 0.5, 0.3333, 0.3645], ["C", 0.6667, 0.6667, 0.3645], ["C", 0.8333, 0.0, 0.3645], ["C", 0.6667, 0.1667, 0.3645], ["C", 0.8333, 0.5, 0.3645], ["C", 0.0, 0.8333, 0.3645], ["C", 0.0, 0.3333, 0.3645], ["H", 0.1667, 0.6667, 0.3411], ["H", 0.3333, 0.0, 0.3411], ["H", 0.1667, 0.1667, 0.3411], ["H", 0.3333, 0.5, 0.3411], ["H", 0.5, 0.8333, 0.3411], ["H", 0.5, 0.3333, 0.3411], ["H", 0.6667, 0.6667, 0.3411], ["H", 0.8333, 0.0, 0.3411], ["H", 0.6667, 0.1667, 0.3411], ["H", 0.8333, 0.5, 0.3411], ["H", 0.0, 0.8333, 0.3411], ["H", 0.0, 0.3333, 0.3411], ["Si", 0.9971, 0.4959, 0.998], ["Si", 0.1651, 0.8348, 0.998], ["Si", 0.9977, 0.0006, 0.9999], ["Si", 0.1632, 0.3312, 0.9998], ["Si", 0.3314, 0.6643, 0.9985], ["Si", 0.3293, 0.1649, 0.0018], ["Si", 0.4969, 0.4973, 0.0018], ["Si", 0.6659, 0.8343, 0.9996], ["Si", 0.499, 0.9995, 0.9997], ["Si", 0.6636, 0.3332, 0.9988], ["Si", 0.8364, 0.6671, 0.9995], ["Si", 0.8289, 0.1641, 0.9991], ["C", 0.1644, 0.6656, 0.0117], ["C", 0.3327, 0.9982, 0.0138], ["C", 0.1638, 0.1668, 0.0144], ["C", 0.3301, 0.4982, 0.0139], ["C", 0.4982, 0.8322, 0.0128], ["C", 0.4984, 0.3322, 0.0143], ["C", 0.6664, 0.667, 0.0132], ["C", 0.8302, 0.9994, 0.0134], ["C", 0.6648, 0.1665, 0.0132], ["C", 0.8322, 0.4984, 0.0127], ["C", 0.9996, 0.8339, 0.0136], ["C", 0.9965, 0.3302, 0.0132], ["Si", 0.166, 0.6665, 0.0538], ["Si", 0.3332, 0.9992, 0.0548], ["Si", 0.166, 0.1668, 0.0551], ["Si", 0.3323, 0.4996, 0.0549], ["Si", 0.4996, 0.8331, 0.0545], ["Si", 0.5001, 0.3331, 0.0552], ["Si", 0.6671, 0.6672, 0.0547], ["Si", 0.8327, 1.0, 0.0547], ["Si", 0.6665, 0.1669, 0.0546], ["Si", 0.8334, 0.4996, 0.0543], ["Si", 0.0002, 0.8334, 0.0546], ["Si", 0.9992, 0.3327, 0.0545], ["C", 0.1667, 0.5, 0.0686], ["C", 0.3333, 0.8333, 0.0686], ["C", 0.1667, 1.0, 0.0686], ["C", 0.3333, 0.3333, 0.0686], ["C", 0.5, 0.6667, 0.0686], ["C", 0.5, 0.1667, 0.0686], ["C", 0.6667, 0.5, 0.0686], ["C", 0.8333, 0.8333, 0.0686], ["C", 0.6667, 1.0, 0.0686], ["C", 0.8333, 0.3333, 0.0686], ["C", 0.0, 0.6667, 0.0686], ["C", 0.0, 0.1667, 0.0686], ["Si", 0.1667, 0.5, 0.1099], ["Si", 0.3333, 0.8333, 0.1099], ["Si", 0.1667, 1.0, 0.1099], ["Si", 0.3333, 0.3333, 0.1099], ["Si", 0.5, 0.6667, 0.1099], ["Si", 0.5, 0.1667, 0.1099], ["Si", 0.6667, 0.5, 0.1099], ["Si", 0.8333, 0.8333, 0.1099], ["Si", 0.6667, 1.0, 0.1099], ["Si", 0.8333, 0.3333, 0.1099], ["Si", 0.0, 0.6667, 0.1099], ["Si", 0.0, 0.1667, 0.1099], ["C", 0.1667, 0.6667, 0.1236], ["C", 0.3333, 0.0, 0.1236], ["C", 0.1667, 0.1667, 0.1236], ["C", 0.3333, 0.5, 0.1236], ["C", 0.5, 0.8333, 0.1236], ["C", 0.5, 0.3333, 0.1236], ["C", 0.6667, 0.6667, 0.1236], ["C", 0.8333, 0.0, 0.1236], ["C", 0.6667, 0.1667, 0.1236], ["C", 0.8333, 0.5, 0.1236], ["C", 0.0, 0.8333, 0.1236], ["C", 0.0, 0.3333, 0.1236], ["Si", 0.1667, 0.6667, 0.1648], ["Si", 0.3333, 0.0, 0.1648], ["Si", 0.1667, 0.1667, 0.1648], ["Si", 0.3333, 0.5, 0.1648], ["Si", 0.5, 0.8333, 0.1648], ["Si", 0.5, 0.3333, 0.1648], ["Si", 0.6667, 0.6667, 0.1648], ["Si", 0.8333, 0.0, 0.1648], ["Si", 0.6667, 0.1667, 0.1648], ["Si", 0.8333, 0.5, 0.1648], ["Si", 0.0, 0.8333, 0.1648], ["Si", 0.0, 0.3333, 0.1648], ["C", 1.0, 0.5, 0.1784], ["C", 0.1667, 0.8333, 0.1784], ["C", 0.0, 0.0, 0.1784], ["C", 0.1667, 0.3333, 0.1784], ["C", 0.3333, 0.6667, 0.1784], ["C", 0.3333, 0.1667, 0.1784], ["C", 0.5, 0.5, 0.1784], ["C", 0.6667, 0.8333, 0.1784], ["C", 0.5, 1.0, 0.1784], ["C", 0.6667, 0.3333, 0.1784], ["C", 0.8333, 0.6667, 0.1784], ["C", 0.8333, 0.1667, 0.1784], ["Si", 1.0, 0.5, 0.2198], ["Si", 0.1667, 0.8333, 0.2198], ["Si", 0.0, 0.0, 0.2198], ["Si", 0.1667, 0.3333, 0.2198], ["Si", 0.3333, 0.6667, 0.2198], ["Si", 0.3333, 0.1667, 0.2198], ["Si", 0.5, 0.5, 0.2198], ["Si", 0.6667, 0.8333, 0.2198], ["Si", 0.5, 1.0, 0.2198], ["Si", 0.6667, 0.3333, 0.2198], ["Si", 0.8333, 0.6667, 0.2198], ["Si", 0.8333, 0.1667, 0.2198], ["C", 0.1667, 0.6667, 0.2335], ["C", 0.3333, 0.0, 0.2335], ["C", 0.1667, 0.1667, 0.2335], ["C", 0.3333, 0.5, 0.2335], ["C", 0.5, 0.8333, 0.2335], ["C", 0.5, 0.3333, 0.2335], ["C", 0.6667, 0.6667, 0.2335], ["C", 0.8333, 0.0, 0.2335], ["C", 0.6667, 0.1667, 0.2335], ["C", 0.8333, 0.5, 0.2335], ["C", 0.0, 0.8333, 0.2335], ["C", 0.0, 0.3333, 0.2335], ["H", 0.1667, 0.6667, 0.2569], ["H", 0.3333, 0.0, 0.2569], ["H", 0.1667, 0.1667, 0.2569], ["H", 0.3333, 0.5, 0.2569], ["H", 0.5, 0.8333, 0.2569], ["H", 0.5, 0.3333, 0.2569], ["H", 0.6667, 0.6667, 0.2569], ["H", 0.8333, 0.0, 0.2569], ["H", 0.6667, 0.1667, 0.2569], ["H", 0.8333, 0.5, 0.2569], ["H", 0.0, 0.8333, 0.2569], ["H", 0.0, 0.3333, 0.2569], ["O", 0.318, 0.1204, 0.9135], ["O", 0.9784, 0.0964, 0.8479], ["Sc", 0.7378, 0.9713, 0.8194], ["Ti", 0.135, 0.7918, 0.773], ["Sc", 0.2323, 0.5216, 0.6617], ["O", 0.3409, 0.2426, 0.8466], ["O", 0.5472, 0.5386, 0.8527], ["Ti", 0.4908, 0.0374, 0.8124], ["Ti", 0.0924, 0.2034, 0.7614], ["O", 0.0958, 0.6243, 0.7401], ["O", 0.8332, 0.6448, 0.6369], ["O", 0.3225, 0.158, 0.9664], ["Sc", 0.4105, 0.1515, 0.8768], ["Sc", 0.1404, 0.9946, 0.9398], ["O", 0.9944, 0.0529, 0.6885], ["Ti", 0.8824, 0.8647, 0.7741], ["O", 0.0046, 0.9533, 0.9037], ["Sc", 0.6499, 0.984, 0.9341], ["O", 0.8579, 0.2255, 0.8208], ["Sc", 0.6685, 0.6597, 0.9453], ["O", 0.4961, 0.5002, 0.9656], ["O", 0.8991, 0.1701, 0.7385], ["O", 0.9894, 0.4734, 0.9626], ["O", 0.8483, 0.5551, 0.6911], ["O", 0.5398, 0.8307, 0.9029], ["Ti", 0.5682, 0.6884, 0.875], ["O", 0.3476, 0.6819, 0.6322], ["O", 0.0271, 0.0128, 0.7427], ["O", 0.4663, 0.7425, 0.847], ["O", 0.8117, 0.3919, 0.7506], ["O", 0.1363, 0.4168, 0.8437], ["Sc", 0.7306, 0.2086, 0.8746], ["O", 0.2703, 0.3788, 0.6838], ["O", 0.75, 0.8363, 0.8651], ["O", 0.5898, 0.5821, 0.6905], ["O", 0.214, 0.6709, 0.8696], ["Sc", 0.484, 0.1631, 0.9424], ["O", 0.2221, 0.9092, 0.7397], ["O", 0.0766, 0.826, 0.6898], ["Sc", 0.556, 0.7214, 0.717], ["O", 0.3839, 0.7185, 0.7411], ["O", 0.5842, 0.4658, 0.7984], ["O", 0.9138, 0.3828, 0.8923], ["O", 0.3265, 0.1631, 0.6343], ["O", 0.3131, 0.9295, 0.7944], ["O", 0.1724, 0.1997, 0.7983], ["Sc", 0.2462, 0.0703, 0.8149], ["O", 0.1697, 0.3398, 0.6329], ["Ti", 0.901, 0.5593, 0.7313], ["Ti", 0.1006, 0.4813, 0.8799], ["O", 0.6998, 0.9319, 0.691], ["O", 0.6669, 0.8358, 0.9626], ["Ti", 0.8997, 0.9991, 0.8828], ["O", 0.339, 0.6546, 0.9631], ["O", 0.3656, 0.5637, 0.7955], ["O", 0.6623, 0.8417, 0.6332], ["O", 0.8319, 0.6661, 0.9639], ["O", 0.821, 0.1565, 0.9626], ["O", 0.4808, 0.1953, 0.8074], ["O", 0.1621, 0.339, 0.9634], ["Sc", 0.4174, 0.384, 0.7101], ["O", 0.7081, 0.7751, 0.7964], ["O", 0.6117, 0.0284, 0.8469], ["Ti", 0.6557, 0.4986, 0.6641], ["O", 0.6474, 0.3266, 0.636], ["O", 0.5197, 0.5513, 0.7451], ["Ti", 0.5447, 0.5936, 0.7835], ["Sc", 0.4638, 0.1393, 0.6636], ["Ti", 0.8562, 0.009, 0.7181], ["Sc", 0.9806, 0.3221, 0.9387], ["Sc", 0.2715, 0.6232, 0.8271], ["O", 0.1657, 0.6523, 0.7939], ["O", 0.1653, 0.8517, 0.9629], ["Sc", 0.1815, 0.1909, 0.6603], ["O", 0.6162, 0.3085, 0.8602], ["O", 0.8235, 0.0985, 0.9032], ["Sc", 0.2258, 0.5514, 0.7619], ["O", 0.8367, 0.1565, 0.6344], ["O", 0.5092, 0.006, 0.9631], ["O", 0.6444, 0.3231, 0.9634], ["O", 0.9188, 0.7103, 0.7562], ["O", 0.0149, 0.5139, 0.6345], ["O", 0.243, 0.3267, 0.742], ["O", 0.132, 0.6149, 0.6827], ["Ti", 0.5272, 0.3759, 0.8346], ["O", 0.1723, 0.4312, 0.9099], ["O", 0.5271, 0.502, 0.6348], ["Ti", 0.038, 0.2459, 0.8208], ["Sc", 0.823, 0.2363, 0.7734], ["O", 0.0505, 0.3416, 0.7804], ["Sc", 0.281, 0.7768, 0.71], ["Ti", 0.0144, 0.6604, 0.6608], ["O", 0.0151, 0.0183, 0.6328], ["Sc", 0.4324, 0.8754, 0.8737], ["O", 0.0558, 0.8901, 0.7951], ["O", 0.9016, 0.041, 0.7895], ["O", 0.5311, 0.5861, 0.9105], ["Ti", 0.1383, 0.9774, 0.7122], ["O", 0.1403, 0.8063, 0.6343], ["O", 0.7552, 0.8435, 0.7404], ["Sc", 0.5, 0.8551, 0.6592], ["O", 0.501, 0.0108, 0.6326], ["O", 0.4203, 0.9542, 0.686], ["O", 0.5487, 0.3302, 0.6864], ["O", 0.5614, 0.1045, 0.9031], ["Sc", 0.3369, 0.5033, 0.9401], ["O", 0.4018, 0.6905, 0.6868], ["O", 0.2837, 0.1337, 0.6937], ["Sc", 0.8394, 0.9966, 0.6538], ["O", 0.6349, 0.0404, 0.789], ["O", 0.3455, 0.9844, 0.8498], ["O", 0.0013, 0.0115, 0.9649]]}, "structure_after_r2scan": {"lattice_angstrom": [[9.228, 5.328, 0.0], [-9.228, 5.328, 0.0], [0.0, 0.0, 45.827]], "sites_fractional": [["Si", 0.0003, 0.5016, 0.5981], ["Si", 0.1637, 0.8305, 0.5988], ["Si", 0.0037, 0.0033, 0.5974], ["Si", 0.1671, 0.3357, 0.5979], ["Si", 0.3357, 0.6703, 0.5967], ["Si", 0.3327, 0.1672, 0.5985], ["Si", 0.5038, 0.5003, 0.5991], ["Si", 0.666, 0.8344, 0.5973], ["Si", 0.5012, 0.0042, 0.5968], ["Si", 0.665, 0.3333, 0.5997], ["Si", 0.8329, 0.6647, 0.5995], ["Si", 0.8336, 0.168, 0.5988], ["C", 0.1671, 0.6672, 0.5841], ["C", 0.3307, 0.9994, 0.585], ["C", 0.1686, 0.1695, 0.5843], ["C", 0.3363, 0.5017, 0.585], ["C", 0.5015, 0.8368, 0.5836], ["C", 0.4994, 0.3327, 0.5848], ["C", 0.6682, 0.6678, 0.5852], ["C", 0.8346, 0.001, 0.5845], ["C", 0.6686, 0.1699, 0.5846], ["C", 0.8322, 0.4995, 0.5851], ["C", 0.9985, 0.8329, 0.5852], ["C", 0.0, 0.3347, 0.5849], ["Si", 0.1665, 0.6668, 0.5431], ["Si", 0.3323, 0.9996, 0.5434], ["Si", 0.1673, 0.1673, 0.5431], ["Si", 0.3341, 0.4999, 0.5434], ["Si", 0.5004, 0.8341, 0.5427], ["Si", 0.4998, 0.3331, 0.5435], ["Si", 0.6672, 0.6667, 0.5435], ["Si", 0.8335, 0.0001, 0.5432], ["Si", 0.6674, 0.1678, 0.5433], ["Si", 0.8327, 0.4995, 0.5436], ["Si", 0.9992, 0.8327, 0.5435], ["Si", 0.9997, 0.3335, 0.5434], ["C", 0.1667, 0.5, 0.5294], ["C", 0.3333, 0.8333, 0.5294], ["C", 0.1667, 1.0, 0.5294], ["C", 0.3333, 0.3333, 0.5294], ["C", 0.5, 0.6667, 0.5294], ["C", 0.5, 0.1667, 0.5294], ["C", 0.6667, 0.5, 0.5294], ["C", 0.8333, 0.8333, 0.5294], ["C", 0.6667, 1.0, 0.5294], ["C", 0.8333, 0.3333, 0.5294], ["C", 0.0, 0.6667, 0.5294], ["C", 0.0, 0.1667, 0.5294], ["Si", 0.1667, 0.5, 0.4881], ["Si", 0.3333, 0.8333, 0.4881], ["Si", 0.1667, 1.0, 0.4881], ["Si", 0.3333, 0.3333, 0.4881], ["Si", 0.5, 0.6667, 0.4881], ["Si", 0.5, 0.1667, 0.4881], ["Si", 0.6667, 0.5, 0.4881], ["Si", 0.8333, 0.8333, 0.4881], ["Si", 0.6667, 1.0, 0.4881], ["Si", 0.8333, 0.3333, 0.4881], ["Si", 0.0, 0.6667, 0.4881], ["Si", 0.0, 0.1667, 0.4881], ["C", 0.1667, 0.6667, 0.4743], ["C", 0.3333, 0.0, 0.4743], ["C", 0.1667, 0.1667, 0.4743], ["C", 0.3333, 0.5, 0.4743], ["C", 0.5, 0.8333, 0.4743], ["C", 0.5, 0.3333, 0.4743], ["C", 0.6667, 0.6667, 0.4743], ["C", 0.8333, 0.0, 0.4743], ["C", 0.6667, 0.1667, 0.4743], ["C", 0.8333, 0.5, 0.4743], ["C", 0.0, 0.8333, 0.4743], ["C", 0.0, 0.3333, 0.4743], ["Si", 0.1667, 0.6667, 0.4332], ["Si", 0.3333, 0.0, 0.4332], ["Si", 0.1667, 0.1667, 0.4332], ["Si", 0.3333, 0.5, 0.4332], ["Si", 0.5, 0.8333, 0.4332], ["Si", 0.5, 0.3333, 0.4332], ["Si", 0.6667, 0.6667, 0.4332], ["Si", 0.8333, 0.0, 0.4332], ["Si", 0.6667, 0.1667, 0.4332], ["Si", 0.8333, 0.5, 0.4332], ["Si", 0.0, 0.8333, 0.4332], ["Si", 0.0, 0.3333, 0.4332], ["C", 1.0, 0.5, 0.4196], ["C", 0.1667, 0.8333, 0.4196], ["C", 0.0, 0.0, 0.4196], ["C", 0.1667, 0.3333, 0.4196], ["C", 0.3333, 0.6667, 0.4196], ["C", 0.3333, 0.1667, 0.4196], ["C", 0.5, 0.5, 0.4196], ["C", 0.6667, 0.8333, 0.4196], ["C", 0.5, 1.0, 0.4196], ["C", 0.6667, 0.3333, 0.4196], ["C", 0.8333, 0.6667, 0.4196], ["C", 0.8333, 0.1667, 0.4196], ["Si", 1.0, 0.5, 0.3782], ["Si", 0.1667, 0.8333, 0.3782], ["Si", 0.0, 0.0, 0.3782], ["Si", 0.1667, 0.3333, 0.3782], ["Si", 0.3333, 0.6667, 0.3782], ["Si", 0.3333, 0.1667, 0.3782], ["Si", 0.5, 0.5, 0.3782], ["Si", 0.6667, 0.8333, 0.3782], ["Si", 0.5, 1.0, 0.3782], ["Si", 0.6667, 0.3333, 0.3782], ["Si", 0.8333, 0.6667, 0.3782], ["Si", 0.8333, 0.1667, 0.3782], ["C", 0.1667, 0.6667, 0.3645], ["C", 0.3333, 0.0, 0.3645], ["C", 0.1667, 0.1667, 0.3645], ["C", 0.3333, 0.5, 0.3645], ["C", 0.5, 0.8333, 0.3645], ["C", 0.5, 0.3333, 0.3645], ["C", 0.6667, 0.6667, 0.3645], ["C", 0.8333, 0.0, 0.3645], ["C", 0.6667, 0.1667, 0.3645], ["C", 0.8333, 0.5, 0.3645], ["C", 0.0, 0.8333, 0.3645], ["C", 0.0, 0.3333, 0.3645], ["H", 0.1667, 0.6667, 0.3411], ["H", 0.3333, 0.0, 0.3411], ["H", 0.1667, 0.1667, 0.3411], ["H", 0.3333, 0.5, 0.3411], ["H", 0.5, 0.8333, 0.3411], ["H", 0.5, 0.3333, 0.3411], ["H", 0.6667, 0.6667, 0.3411], ["H", 0.8333, 0.0, 0.3411], ["H", 0.6667, 0.1667, 0.3411], ["H", 0.8333, 0.5, 0.3411], ["H", 0.0, 0.8333, 0.3411], ["H", 0.0, 0.3333, 0.3411], ["Si", 0.9974, 0.4973, 0.9983], ["Si", 0.1654, 0.8352, 0.9982], ["Si", 0.9984, 0.0013, 0.0001], ["Si", 0.1647, 0.333, 0.9996], ["Si", 0.3321, 0.6663, 0.9988], ["Si", 0.329, 0.1654, 0.0016], ["Si", 0.4977, 0.4987, 0.0013], ["Si", 0.6668, 0.8357, 0.9999], ["Si", 0.5004, 0.0, 0.0], ["Si", 0.6633, 0.3331, 0.999], ["Si", 0.8364, 0.6675, 0.9996], ["Si", 0.8306, 0.1659, 0.9995], ["C", 0.1648, 0.6665, 0.0117], ["C", 0.3335, 0.9991, 0.0135], ["C", 0.1643, 0.1679, 0.0142], ["C", 0.3313, 0.4997, 0.0135], ["C", 0.499, 0.8329, 0.0129], ["C", 0.4981, 0.3331, 0.014], ["C", 0.6668, 0.6678, 0.013], ["C", 0.8312, 0.0005, 0.0135], ["C", 0.6659, 0.1674, 0.0133], ["C", 0.8322, 0.4988, 0.0126], ["C", 0.9999, 0.8344, 0.0135], ["C", 0.998, 0.3319, 0.0131], ["Si", 0.166, 0.6666, 0.0539], ["Si", 0.3333, 0.9993, 0.0547], ["Si", 0.1661, 0.1671, 0.0551], ["Si", 0.3325, 0.4996, 0.0548], ["Si", 0.4996, 0.8332, 0.0546], ["Si", 0.4998, 0.3333, 0.055], ["Si", 0.667, 0.6672, 0.0547], ["Si", 0.8328, 0.0, 0.0548], ["Si", 0.6667, 0.167, 0.0547], ["Si", 0.8333, 0.4996, 0.0543], ["Si", 0.0002, 0.8333, 0.0546], ["Si", 0.9995, 0.3328, 0.0545], ["C", 0.1667, 0.5, 0.0686], ["C", 0.3333, 0.8333, 0.0686], ["C", 0.1667, 1.0, 0.0686], ["C", 0.3333, 0.3333, 0.0686], ["C", 0.5, 0.6667, 0.0686], ["C", 0.5, 0.1667, 0.0686], ["C", 0.6667, 0.5, 0.0686], ["C", 0.8333, 0.8333, 0.0686], ["C", 0.6667, 1.0, 0.0686], ["C", 0.8333, 0.3333, 0.0686], ["C", 0.0, 0.6667, 0.0686], ["C", 0.0, 0.1667, 0.0686], ["Si", 0.1667, 0.5, 0.1099], ["Si", 0.3333, 0.8333, 0.1099], ["Si", 0.1667, 1.0, 0.1099], ["Si", 0.3333, 0.3333, 0.1099], ["Si", 0.5, 0.6667, 0.1099], ["Si", 0.5, 0.1667, 0.1099], ["Si", 0.6667, 0.5, 0.1099], ["Si", 0.8333, 0.8333, 0.1099], ["Si", 0.6667, 1.0, 0.1099], ["Si", 0.8333, 0.3333, 0.1099], ["Si", 0.0, 0.6667, 0.1099], ["Si", 0.0, 0.1667, 0.1099], ["C", 0.1667, 0.6667, 0.1236], ["C", 0.3333, 0.0, 0.1236], ["C", 0.1667, 0.1667, 0.1236], ["C", 0.3333, 0.5, 0.1236], ["C", 0.5, 0.8333, 0.1236], ["C", 0.5, 0.3333, 0.1236], ["C", 0.6667, 0.6667, 0.1236], ["C", 0.8333, 0.0, 0.1236], ["C", 0.6667, 0.1667, 0.1236], ["C", 0.8333, 0.5, 0.1236], ["C", 0.0, 0.8333, 0.1236], ["C", 0.0, 0.3333, 0.1236], ["Si", 0.1667, 0.6667, 0.1648], ["Si", 0.3333, 0.0, 0.1648], ["Si", 0.1667, 0.1667, 0.1648], ["Si", 0.3333, 0.5, 0.1648], ["Si", 0.5, 0.8333, 0.1648], ["Si", 0.5, 0.3333, 0.1648], ["Si", 0.6667, 0.6667, 0.1648], ["Si", 0.8333, 0.0, 0.1648], ["Si", 0.6667, 0.1667, 0.1648], ["Si", 0.8333, 0.5, 0.1648], ["Si", 0.0, 0.8333, 0.1648], ["Si", 0.0, 0.3333, 0.1648], ["C", 1.0, 0.5, 0.1784], ["C", 0.1667, 0.8333, 0.1784], ["C", 0.0, 0.0, 0.1784], ["C", 0.1667, 0.3333, 0.1784], ["C", 0.3333, 0.6667, 0.1784], ["C", 0.3333, 0.1667, 0.1784], ["C", 0.5, 0.5, 0.1784], ["C", 0.6667, 0.8333, 0.1784], ["C", 0.5, 1.0, 0.1784], ["C", 0.6667, 0.3333, 0.1784], ["C", 0.8333, 0.6667, 0.1784], ["C", 0.8333, 0.1667, 0.1784], ["Si", 1.0, 0.5, 0.2198], ["Si", 0.1667, 0.8333, 0.2198], ["Si", 0.0, 0.0, 0.2198], ["Si", 0.1667, 0.3333, 0.2198], ["Si", 0.3333, 0.6667, 0.2198], ["Si", 0.3333, 0.1667, 0.2198], ["Si", 0.5, 0.5, 0.2198], ["Si", 0.6667, 0.8333, 0.2198], ["Si", 0.5, 1.0, 0.2198], ["Si", 0.6667, 0.3333, 0.2198], ["Si", 0.8333, 0.6667, 0.2198], ["Si", 0.8333, 0.1667, 0.2198], ["C", 0.1667, 0.6667, 0.2335], ["C", 0.3333, 0.0, 0.2335], ["C", 0.1667, 0.1667, 0.2335], ["C", 0.3333, 0.5, 0.2335], ["C", 0.5, 0.8333, 0.2335], ["C", 0.5, 0.3333, 0.2335], ["C", 0.6667, 0.6667, 0.2335], ["C", 0.8333, 0.0, 0.2335], ["C", 0.6667, 0.1667, 0.2335], ["C", 0.8333, 0.5, 0.2335], ["C", 0.0, 0.8333, 0.2335], ["C", 0.0, 0.3333, 0.2335], ["H", 0.1667, 0.6667, 0.2569], ["H", 0.3333, 0.0, 0.2569], ["H", 0.1667, 0.1667, 0.2569], ["H", 0.3333, 0.5, 0.2569], ["H", 0.5, 0.8333, 0.2569], ["H", 0.5, 0.3333, 0.2569], ["H", 0.6667, 0.6667, 0.2569], ["H", 0.8333, 0.0, 0.2569], ["H", 0.6667, 0.1667, 0.2569], ["H", 0.8333, 0.5, 0.2569], ["H", 0.0, 0.8333, 0.2569], ["H", 0.0, 0.3333, 0.2569], ["O", 0.3137, 0.1078, 0.9132], ["O", 0.0662, 0.1185, 0.8516], ["Sc", 0.7166, 0.9666, 0.8207], ["Ti", 0.1334, 0.7964, 0.7766], ["Sc", 0.2396, 0.5228, 0.6624], ["O", 0.3631, 0.281, 0.8516], ["O", 0.5964, 0.5701, 0.8539], ["Ti", 0.4705, 0.0414, 0.8148], ["Ti", 0.0632, 0.2075, 0.7653], ["O", 0.0966, 0.6203, 0.7361], ["O", 0.8317, 0.6475, 0.6362], ["O", 0.3196, 0.1564, 0.9661], ["Sc", 0.4274, 0.1712, 0.8788], ["Sc", 0.1361, 0.9899, 0.94], ["O", 0.991, 0.064, 0.6889], ["Ti", 0.8785, 0.8646, 0.7753], ["O", 0.9793, 0.942, 0.9048], ["Sc", 0.6634, 0.9956, 0.9353], ["O", 0.8561, 0.1697, 0.8408], ["Sc", 0.6737, 0.6665, 0.945], ["O", 0.4987, 0.506, 0.9648], ["O", 0.8755, 0.1615, 0.7405], ["O", 0.9904, 0.4764, 0.9627], ["O", 0.8563, 0.5655, 0.6891], ["O", 0.5519, 0.8516, 0.9021], ["Ti", 0.5804, 0.7109, 0.8746], ["O", 0.3473, 0.6814, 0.6323], ["O", 0.0294, 0.028, 0.7451], ["O", 0.4561, 0.7332, 0.8499], ["O", 0.8027, 0.4107, 0.7468], ["O", 0.1333, 0.4354, 0.8433], ["Sc", 0.7418, 0.2099, 0.874], ["O", 0.2759, 0.3795, 0.685], ["O", 0.7569, 0.8755, 0.8607], ["O", 0.5945, 0.5826, 0.6907], ["O", 0.2066, 0.6912, 0.8678], ["Sc", 0.482, 0.1594, 0.9433], ["O", 0.2353, 0.9166, 0.7445], ["O", 0.0875, 0.8334, 0.6946], ["Sc", 0.5563, 0.7207, 0.7166], ["O", 0.3877, 0.7266, 0.7408], ["O", 0.5606, 0.4565, 0.7979], ["O", 0.9161, 0.3993, 0.8903], ["O", 0.3269, 0.1634, 0.6351], ["O", 0.3233, 0.872, 0.8016], ["O", 0.1678, 0.2227, 0.8], ["Sc", 0.2196, 0.0922, 0.8248], ["O", 0.1706, 0.3396, 0.6339], ["Ti", 0.9115, 0.5787, 0.7287], ["Ti", 0.1025, 0.5006, 0.8794], ["O", 0.6987, 0.9322, 0.6916], ["O", 0.6688, 0.8393, 0.9627], ["Ti", 0.9188, 0.0222, 0.8805], ["O", 0.3404, 0.6602, 0.9632], ["O", 0.3582, 0.5815, 0.7955], ["O", 0.6628, 0.8426, 0.6335], ["O", 0.8325, 0.6677, 0.9639], ["O", 0.826, 0.1613, 0.9629], ["O", 0.4185, 0.169, 0.8051], ["O", 0.165, 0.3437, 0.9629], ["Sc", 0.43, 0.3875, 0.709], ["O", 0.6956, 0.7661, 0.7946], ["O", 0.582, 0.0174, 0.8472], ["Ti", 0.6585, 0.501, 0.6618], ["O", 0.6504, 0.3314, 0.6356], ["O", 0.5014, 0.543, 0.7448], ["Ti", 0.528, 0.5899, 0.7831], ["Sc", 0.4701, 0.142, 0.6627], ["Ti", 0.8536, 0.0099, 0.718], ["Sc", 0.9866, 0.329, 0.9389], ["Sc", 0.2642, 0.6575, 0.8241], ["O", 0.1221, 0.6276, 0.7918], ["O", 0.1658, 0.8513, 0.9628], ["Sc", 0.1813, 0.1893, 0.6614], ["O", 0.6289, 0.3084, 0.8553], ["O", 0.8405, 0.1158, 0.9033], ["Sc", 0.2243, 0.5571, 0.7594], ["O", 0.8339, 0.1584, 0.6344], ["O", 0.513, 0.0062, 0.9632], ["O", 0.6424, 0.3204, 0.9636], ["O", 0.9352, 0.7258, 0.7576], ["O", 0.0078, 0.5147, 0.634], ["O", 0.191, 0.3575, 0.7458], ["O", 0.1404, 0.6232, 0.6808], ["Ti", 0.5409, 0.3982, 0.8364], ["O", 0.1759, 0.4506, 0.9094], ["O", 0.5252, 0.5024, 0.6348], ["Ti", 0.0409, 0.2517, 0.8262], ["Sc", 0.7957, 0.2467, 0.7685], ["O", 0.9876, 0.3091, 0.7889], ["Sc", 0.2828, 0.783, 0.7095], ["Ti", 0.0178, 0.66, 0.659], ["O", 0.014, 0.0191, 0.6334], ["Sc", 0.4221, 0.8786, 0.8754], ["O", 0.0707, 0.9017, 0.7985], ["O", 0.8954, 0.0263, 0.7943], ["O", 0.5349, 0.604, 0.9098], ["Ti", 0.1488, 0.9832, 0.7173], ["O", 0.1428, 0.8116, 0.6345], ["O", 0.7612, 0.8418, 0.7402], ["Sc", 0.4998, 0.8548, 0.6585], ["O", 0.5023, 0.012, 0.6325], ["O", 0.4251, 0.9593, 0.6861], ["O", 0.554, 0.3319, 0.6854], ["O", 0.5713, 0.1213, 0.9037], ["Sc", 0.3393, 0.5124, 0.9399], ["O", 0.4049, 0.6925, 0.6868], ["O", 0.2847, 0.14, 0.6974], ["Sc", 0.8395, 0.0011, 0.6537], ["O", 0.6422, 0.0804, 0.7928], ["O", 0.3344, 0.004, 0.8523], ["O", 0.0017, 0.0113, 0.965]]}, "definitions": "The barrier for holes is the channel's valence edge less the insulator's, and that for electrons is the insulator's conduction edge less the channel's. By our own rule, the glass's valence edge passes over one filled level for every 20 anions, which in oxides usually puts it 0.2 to 0.7 eV under the highest, and with nitrogen can put it further. Its conduction edge passes over up to as many empty levels that are spread over fewer than ten atoms.", "run_times": ["r²SCAN and HSE06 on the channel's crystal (8 atoms): 8 s on 16 vCPUs (Intel Xeon).", "melt, quench and vibrations of the glass with PET-MAD, 6 runs (108 atoms): 1,281 to 2,616 s each on 4 vCPUs (AMD EPYC, Intel Xeon).", "r²SCAN relaxation of the glass in the DFT code, 6 runs (108 atoms): 129 to 663 s each on 16 vCPUs (AMD EPYC, Intel Xeon).", "levels of the glass in the DFT code, once with HSE06 and twice with dielectric-dependent PBE0, 6 runs (108 atoms): 391 to 522 s each on 16 vCPUs (AMD EPYC, Intel Xeon).", "melt and quench of the insulator on the channel with PET-MAD, 10 runs (280 atoms): 583 to 1,623 s each on 16 vCPUs (AMD EPYC, Intel Xeon).", "r²SCAN relaxation of the stack in the DFT code, 10 runs (376 atoms): 268 to 751 s each on 16 vCPUs (AMD EPYC, Intel Xeon)."]}